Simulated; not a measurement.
{"formula": "Sn2Ge2O7", "space_group": "P-1", "property": "relaxed structure and formation energy", "method": {"name": "r²SCAN", "program": "dft", "known_error": "On oxides and halides in our tests, it missed measured formation enthalpies by 0.07 eV per atom and volumes by 1% on average. Its competing phases and elements may have used any of our builds. Put on one zero, their energies agreed within 0.13 meV per atom in nine of ten, but about one magnetic run in fifty ended in another state."}, "notes": ["The values with spin–orbit coupling rest on a further run, with no atom moved. All the others leave it out.", "The hull is built from a list of measured and predicted phases of these elements, in the same method. Most of those were relaxed by a learned potential and then loosely by DFT, which in a few left the potential's cell as it was.", "A label such as Sn1 counts that element's sites, in the structure's order.", "The formation energy is relative to grey Sn, diamond Ge and O₂ molecules.", "Our list of phases has no other structure of this formula, so none was compared.", "The relaxed crystal is itself among the listed phases, one from the Materials Project.", "The gap in r²SCAN is typically 20 to 30% too narrow, by our tests."], "structure": {"cell": {"a": 6.834, "b": 6.854, "c": 13.157, "alpha": 80.64, "beta": 83.79, "gamma": 81.94}, "sites": [["Sn", "2i", 0.0761, 0.1871, 0.1388], ["Sn", "2i", 0.1417, 0.4125, 0.347], ["Sn", "2i", 0.3407, 0.259, 0.642], ["Sn", "2i", 0.4325, 0.7446, 0.1304], ["Ge", "2i", 0.064, 0.2904, 0.8728], ["Ge", "2i", 0.1432, 0.8919, 0.3693], ["Ge", "2i", 0.3527, 0.7721, 0.5761], ["Ge", "2i", 0.4402, 0.7947, 0.8014], ["O", "2i", 0.0534, 0.4753, 0.1817], ["O", "2i", 0.0439, 0.2541, 0.6334], ["O", "2i", 0.0781, 0.1284, 0.2992], ["O", "2i", 0.0977, 0.8812, 0.138], ["O", "2i", 0.1455, 0.2893, 0.9917], ["O", "2i", 0.1877, 0.9234, 0.4944], ["O", "2i", 0.2182, 0.7833, 0.8763], ["O", "2i", 0.2498, 0.5583, 0.6293], ["O", "2i", 0.2898, 0.23, 0.7979], ["O", "2i", 0.3661, 0.7669, 0.3153], ["O", "2i", 0.3899, 0.0903, 0.1443], ["O", "2i", 0.3807, 0.9309, 0.67], ["O", "2i", 0.4177, 0.2679, 0.4918], ["O", "2i", 0.4351, 0.4212, 0.2391]], "relaxed_in": "r²SCAN", "before_relaxation": {"source": "a calculated one from the Materials Project", "space_group": "P-1", "cell": {"a": 6.908, "b": 6.978, "c": 13.264, "alpha": 80.92, "beta": 84.63, "gamma": 81.53}, "sites": [["Sn", "2i", 0.0628, 0.1691, 0.1372], ["Sn", "2i", 0.1319, 0.3939, 0.3456], ["Sn", "2i", 0.3442, 0.271, 0.6403], ["Sn", "2i", 0.4182, 0.7251, 0.1318], ["Ge", "2i", 0.0772, 0.3063, 0.8734], ["Ge", "2i", 0.1392, 0.8767, 0.3708], ["Ge", "2i", 0.36, 0.7804, 0.5766], ["Ge", "2i", 0.4501, 0.8167, 0.804], ["O", "2i", 0.0326, 0.4573, 0.182], ["O", "2i", 0.0439, 0.2755, 0.6283], ["O", "2i", 0.0659, 0.1088, 0.2981], ["O", "2i", 0.0875, 0.8616, 0.1375], ["O", "2i", 0.1503, 0.2957, 0.9962], ["O", "2i", 0.1907, 0.9254, 0.4927], ["O", "2i", 0.2327, 0.8062, 0.8829], ["O", "2i", 0.2546, 0.5697, 0.629], ["O", "2i", 0.3001, 0.2432, 0.7978], ["O", "2i", 0.3608, 0.7453, 0.3189], ["O", "2i", 0.3784, 0.0644, 0.1443], ["O", "2i", 0.3855, 0.9443, 0.6697], ["O", "2i", 0.4089, 0.2691, 0.4887], ["O", "2i", 0.4249, 0.3986, 0.2358]]}}, "values": {"formation_energy_eV_per_atom": -1.675, "energy_above_hull_meV_per_atom": 88, "cohesive_energy_eV_per_atom": 4.78, "band_gap_eV": 2.38, "gap_is_direct": false, "least_direct_gap_eV": 2.4, "density_g_per_cm3": 5.48, "volume_Å3_per_atom": 13.63, "magnetic_order": "none", "formation_energy_with_spin_orbit_eV_per_atom": -1.67, "band_gap_with_spin_orbit_eV": 2.38, "least_direct_gap_with_spin_orbit_eV": 2.4, "dimensions_of_bonding": 3, "is_polar": false, "nearest_neighbours_Å": {"Ge–O": 1.71, "Sn–O": 1.98}, "neighbours": {"Sn1 and Sn3": "6 O at 1.98 to 2.20 Å [SnO₆ octahedron, uneven bonds, angles 77 to 103°]", "Sn2": "6 O at 2.25 to 2.79 Å [1 more O at 3.00 Å]", "Sn4": "5 O at 2.25 to 2.45 Å", "Ge1, Ge2, Ge3 and Ge4": "4 O at 1.71 to 1.88 Å [GeO₄ tetrahedron, angles 97 to 119°]", "O1, O3, O9 and O11": "1 Ge at 1.75 to 1.77 Å and 2 Sn at 2.03 to 2.38 Å", "O2, O4 and O10": "1 Ge at 1.74 to 1.78 Å and 2 Sn (1 at 2.05 to 2.11 and 1 at 2.35 to 2.49 Å)", "O5 and O7": "1 Ge at 1.71 to 1.72 Å and 1 Sn at 1.98 to 2.02 Å (Ge–O–Sn 139 to 140°)", "O6": "2 Ge at 1.75 and 1.76 Å (127° apart)", "O8 and O13": "1 Ge at 1.73 Å and 2 Sn (1 at 1.98 to 2.04 and 1 at 2.64 to 2.79 Å)", "O12": "2 Ge at 1.81 and 1.88 Å (115° apart) and 1 Sn at 2.20 Å", "O14": "1 Ge at 1.73 Å and 2 Sn at 2.33 and 2.43 Å"}, "shortest_distances_of_other_pairs_Å": {"Ge–Ge": 3.12, "Sn–Ge": 3.35, "Sn–Sn": 3.45}, "lowest_mixture_of_other_formulas": [{"formula": "SnO2", "space_group": "P4_2/mnm", "share_of_atoms": 0.545, "formation_energy_eV_per_atom": -1.869, "structure_is_from": "the Materials Project"}, {"formula": "GeO2", "space_group": "P4_2/mnm", "share_of_atoms": 0.409, "formation_energy_eV_per_atom": -1.818, "structure_is_from": "the Materials Project"}, {"formula": "Ge", "share_of_atoms": 0.045}], "energy_above_that_mixture_meV_per_atom": 88}, "notes_on_the_results": {"notes": ["DFT reaches this structure both by itself and after a learned potential has taken the relaxation's first steps. No distortion of lower symmetry was looked for, except any that an order of spins or orbitals brings, so the crystal may be unstable against one.", "Through its 5 to 6 O, each Sn shares edges with 2 Sn, and corners with 0 to 2 Sn (Sn–O–Sn 110 to 121°) and 5 to 7 Ge. Through its 4 O, Ge1 shares corners with 7 Sn. Through their 4 O, Ge2 and Ge4 each share corners with 6 Sn and 1 Ge (Ge–O–Ge 115 to 127°). Through its 4 O, Ge3 shares corners with 5 Sn and 2 Ge (Ge–O–Ge 115 to 127°).", "No moments survive from a start with parallel spins.", "The band gap is indirect, from the zone-boundary point k = (0.5, 0.5, 0.5) to Γ. The least direct gap lies at Γ. Here k is in the reciprocal axes of the conventional cell."]}, "run_times": {"relaxation_and_ground_state": ["The learned potential PET-MAD, first guess at the structure, which DFT may not use (44 atoms): 35 s on 4 vCPUs (Intel Xeon).", "r²SCAN single point, 3 runs (44 atoms): from 27 s (72 k-points) to 36 s (18 k-points, spin-polarised) on 16 vCPUs, summing to 98 s.", "r²SCAN single point (44 atoms, 12 k-points): 20 s on 4 vCPUs (AMD EPYC 9R45).", "r²SCAN relaxation, 2 runs (44 atoms, 7 steps): 54 s (12 k-points) and 60 s (18 k-points) on 4 vCPUs.", "r²SCAN single point with band energies (44 atoms, 18 k-points, bands at 72 k-points): 2.1 min on 4 vCPUs (Intel Xeon 6975P-C).", "r²SCAN single point with band energies (44 atoms, 18 k-points, bands at 37 k-points): 3 s on one H100 GPU.", "r²SCAN+SOC single point with band energies (44 atoms, 12 k-points, bands at 13 k-points): 42 s on 16 vCPUs (AMD EPYC).", "Together these used 57 vCPU-minutes and 3 s of an H100."]}}